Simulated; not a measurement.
{"formula": "Nb2AlC", "space_group": "P6_3/mmc", "property": "sound speeds, the Debye temperature, and rough estimates of the thermal conductivity", "method": {"name": "Christoffel's equation for sound, starting from the crystal as relaxed in rVV10", "program": "VASP 6.6.1", "run_in": "rVV10", "by_quantity": ["Debye temperature, longitudinal speed of sound, transverse speed of sound: rVV10, from the elastic constants"], "in_general": "The elastic constants, from strained cells in the ground state's own method, give the speeds and the Debye temperature. Cahill's model gives the conductivity of a glass, and Slack's formula a rough one for the crystal, with no scattering calculated and the anharmonicity guessed from Poisson's ratio. In our test on 51 measured crystals, with r²SCAN's elastic constants, Slack's was typically off by a factor of 2.6, either way. The ground state's own program gives the stresses. Our own scripts fit the elastic constants to them, and apply the published formulas."}, "structure": {"cell": {"a": 3.132, "c": 13.992}, "sites": [["Nb", "4f", "1/3", "2/3", 0.5901], ["Al", "2c", "1/3", "2/3", 0.25], ["C", "2a", 0, 0, 0]], "relaxed_in": "rVV10", "starting_structure": "a calculated one from the Materials Project"}, "values": {"longitudinal_sound_speed_of_a_polycrystal_in_km/s": 7.17, "shear_sound_speed_of_a_polycrystal_in_km/s": 4.22, "Debye_mean_of_the_sound_speeds_in_km/s": 4.66, "highest_sound_speed_in_any_direction_in_km/s": 7.43, "lowest_sound_speed_in_any_direction_in_km/s": 3.77, "acoustic_impedance_of_a_polycrystal_in_MRayl": 45.0, "Debye_temperature_from_the_elastic_constants_in_K": 565, "least_lattice_thermal_conductivity_at_300_K_by_Cahill's_model_in_W/(m_K)": 1.17, "lattice_thermal_conductivity_at_300_K_by_Slack's_formula_in_W/(m_K)": null}, "notes_on_the_results": {"notes": ["Sound, from the elastic constants by VASP's rVV10: in a polycrystal 7.17 km/s lengthwise and 4.22 in shear, from a bulk modulus of 174 GPa, a shear modulus of 112 GPa and a density of 6.28 g/cm³. Its acoustic impedance is 45.0 MRayl.", "The three waves' speeds in km/s are 6.95, 4.70 and 4.08 along a; 6.80, 4.70 and 4.70 along c. Over all directions they range from 3.77 to 7.43.", "Debye temperature: 565 K, from a mean speed of 4.66 km/s, which is over the single crystal's directions and weights the slowest waves most.", "Cahill's model gives 1.17 W/(m K) at 300 K for the conductivity that its lattice would have as a glass, which is roughly the least that it could have.", "In rVV10 it is a metal, whose electrons carry and scatter heat, so Slack's estimate is left out."]}, "run_times": {"this_calculation": ["The learned potential PET-OMat, finite-difference Hessian to precondition DFT's relaxation, 4 runs (8 atoms): 9 to 10 s each on 4 vCPUs (AMD EPYC), summing to 38 s.", "VASP, rVV10 relaxation in a fixed cell for the elastic constants, 4 runs (8 atoms, 2,420 k-points, 3 steps): 6.7 to 24 min each on 16 vCPUs (AMD EPYC), summing to 60 min.", "Together these used 16 vCPU-hours."]}}